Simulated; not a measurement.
{"formula": "ScNb2Co9", "space_group": "R-3m", "property": "relaxed structure and formation energy", "method": {"name": "r²SCAN", "program": "dft", "known_error": "On magnetic metals in our tests, it missed measured formation enthalpies by 0.08 eV per atom and volumes by 2% on average. Its competing phases and elements may have used any of our builds. Put on one zero, their energies agreed within 0.13 meV per atom in nine of ten, but about one magnetic run in fifty ended in another state."}, "notes": ["A learned potential took the relaxation's first steps, and DFT finished it. No distortion of lower symmetry was looked for, except any that an order of spins or orbitals brings, so the crystal may be unstable against one.", "The hull is built from a list of measured and predicted phases of these elements, in the same method. Most of those were relaxed by a learned potential and then loosely by DFT, which in a few left the potential's cell as it was.", "In our tests the cohesive energies of 22 transition metals missed by 0.4 eV per atom on average, and a compound carries its elements' errors in proportion.", "The states at the Fermi level are averaged over about 0.1 eV.", "A label such as Co1 counts that element's sites, in the structure's order.", "The formation energy is relative to hcp Sc (ferromagnetic in r²SCAN, unlike the real metal; the moments lower that metal by about 40 meV per Sc atom), bcc Nb and ferromagnetic fcc Co (lower in r²SCAN than its usual form).", "Our list of phases has no other structure of this formula, so none was compared.", "r²SCAN puts the magnetic metals Cr, Fe and Co too low in energy beside many of their compounds, so one that has been made can seem unstable, most of all where that element is among its competing phases. In our tests, the formation energies of CoSb, Co₂P, Zr₂Co, HfCo₂, FeGe, FeSi and Cr₃Si lay about 0.1 to 0.2 eV per atom above measured ones, but those of Pt's alloys with Cr or Fe (CrPt₃, FePt, FePt₃ and Fe₃Pt) lay about as far below.", "r²SCAN can give a metal moments that are too large, or that the real one lacks, and can choose the wrong order."], "structure": {"cell": {"a": 4.764, "c": 23.566}, "sites": [["Sc", "3a", 0, 0, 0], ["Nb", "6c", 0, 0, 0.1436], ["Co", "3b", 0, 0, 0.5], ["Co", "6c", 0, 0, 0.3334], ["Co", "18h", 0.1659, 0.8341, 0.2491]], "relaxed_in": "r²SCAN", "before_relaxation": {"source": "a calculated one from the Alexandria database", "space_group": "R-3m", "cell": {"a": 4.759, "c": 23.402}, "sites": [["Sc", "3a", 0, 0, 0], ["Nb", "6c", 0, 0, 0.139], ["Co", "3b", 0, 0, 0.5], ["Co", "6c", 0, 0, 0.3351], ["Co", "18h", 0.1639, 0.8361, 0.2484]]}}, "values": {"formation_energy_eV_per_atom": -0.074, "energy_above_hull_meV_per_atom": 37, "cohesive_energy_eV_per_atom": 5.03, "band_gap_eV": 0.0, "states_at_fermi_level_per_eV_per_atom": 1.02, "unenhanced_sommerfeld_coefficient_mJ_per_K2_per_mol_of_atoms": 2.42, "density_g_per_cm3": 8.19, "volume_Å3_per_atom": 12.87, "magnetic_order": "ferromagnetic", "kind_of_order_is_decided_in_this_method": true, "net_moment_μB_per_formula_unit": 14.24, "dimensions_of_bonding": 3, "is_polar": false, "nearest_neighbours_Å": {"Co–Co": 2.37, "Sc–Co": 2.75, "Nb–Co": 2.76}, "neighbours": {"Sc": "18 Co (6 at 2.75 and 12 at 3.10 Å) and 2 Nb at 3.38 Å", "Nb": "12 Co (6 at 2.76, 3 at 2.80 and 3 at 2.84 Å), 3 Nb at 2.96 Å and 1 Sc at 3.38 Å", "Co1": "6 Co at 2.38 Å and 6 Nb at 2.80 Å [icosahedron]", "Co2": "9 Co (3 at 2.41, 3 at 2.42 and 3 at 2.75 Å) and 3 Sc at 2.75 Å", "Co3": "7 Co at 2.37 to 2.42 Å, 3 Nb (2 at 2.76 and 1 at 2.84 Å) and 2 Sc at 3.10 Å [icosahedron]"}, "lowest_mixture_of_other_formulas": [{"formula": "Co", "share_of_atoms": 0.417}, {"formula": "NbCo", "space_group": "Pm-3m", "share_of_atoms": 0.333, "formation_energy_eV_per_atom": -0.127, "structure_is_from": "the Materials Project"}, {"formula": "ScCo2", "space_group": "Fd-3m", "share_of_atoms": 0.25, "formation_energy_eV_per_atom": -0.275, "structure_is_from": "the Materials Project"}], "energy_above_that_mixture_meV_per_atom": 37}, "run_times": {"relaxation_and_ground_state": ["The learned potential PET-OMat, first guess at the structure, which DFT may not use (12 atoms): 11 s on 4 vCPUs (Intel Xeon).", "r²SCAN single point, 2 runs (12 atoms, spin-polarised): 34 s (64 k-points) and 80 s (242 k-points, light settings) on 4 vCPUs (Intel Xeon).", "r²SCAN relaxation, 4 runs (spin-polarised): from 22 s (12 atoms, 256 k-points, 6 steps) to 3.1 min (24 atoms, 128 k-points, 16 steps) on 16 vCPUs (Intel Xeon), summing to 4.6 min.", "r²SCAN single point, 8 runs (12 atoms, light settings): from 14 s (242 k-points) to 49 s (242 k-points, spin-polarised) on 4 vCPUs (Intel Xeon), summing to 4.0 min.", "r²SCAN single point, 11 runs (spin-polarised): from 12 s (24 atoms, 121 k-points, light settings) to 2.4 min (24 atoms, 128 k-points, light settings) on 16 vCPUs (Intel Xeon), summing to 8.4 min.", "r²SCAN single point with band energies (12 atoms, 784 k-points, bands at 154 k-points, spin-polarised): 35 s on 16 vCPUs (Intel Xeon).", "Together these used 4.0 vCPU-hours."]}}